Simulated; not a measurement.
{"formula": "Tb5Ru19P12", "space_group": "P-62m", "property": "vacancy", "of": {"defect": "Ru vacancy", "site": ["Ru", "1a", 0, 0, 0], "charge": 0}, "method": {"name": "r²SCAN supercell, relaxed in a fixed cell", "program": "our DFT code", "known_error": "In 25 pure metals the vacancy's energy was 0.3 eV from the measured one on average and up to 1.1 eV off; no alloy or metallic compound was checked, and of magnetic compounds only two oxides, whose O vacancies were 0.3 and 0.9 eV too high."}, "notes": ["It is in a supercell of 108 atoms that repeats every 11.9 Å.", "The 4f electrons of Tb are held in the core, so their moments are left out, and their number can't change beside a vacancy.", "In the compound the chemical potential of Ru is at most its element's, and wherever it is lower, the vacancy costs less by as much.", "An element's sites are numbered in the order in which the structure lists them.", "The remaining notes are on the crystal's structure and ground state.", "Tb is calculated as trivalent, with its 4f electrons held in the core, so their moment and levels are left out. Its PAW file is pslibrary's, regenerated with an added f projector that was set by agreement with VASP."], "values": {"formation_energy_with_its_atom_put_in_its_element_eV": 0.28, "the_same_with_no_atom_moved_eV": 0.37, "element_as": "hcp Ru (space group P6_3/mmc)", "change_of_net_moment_without_4f_moments_muB": 0.0}, "structure": {"cell": {"a": 12.452, "c": 3.966}, "sites": [["Tb", "2c", "1/3", "2/3", 0], ["Tb", "3g", 0.1838, 0, 0.5], ["Ru", "1a", 0, 0, 0], ["Ru", "3f", 0.5548, 0, 0], ["Ru", "3g", 0.7169, 0, 0.5], ["Ru", "6j", 0.185, 0.8076, 0], ["Ru", "6k", 0.1254, 0.4922, 0.5], ["P", "3f", 0.3735, 0, 0], ["P", "3f", 0.8147, 0, 0], ["P", "6k", 0.1716, 0.6946, 0.5]], "relaxed_in": "r²SCAN", "starting_structure": "a calculated one from the Materials Project"}, "ground_state": {"method": "r²SCAN", "program": "our DFT code", "energy_above_hull_meV_per_atom": 0, "magnetic_order_without_4f_moments": "none"}, "notes_on_the_results": {"notes": ["Of the sites that DFT relaxed, the cheapest is Ru1.", "Relaxing moves the nearest atoms: 3 P by 0.01 Å inwards.", "A learned potential (PET-OMat) gave DFT its first guess, and found no other low minimum by pushing the atoms around this vacancy. Further sites were relaxed only with that potential, which puts Ru2, Ru4, Ru3 and Ru5 higher, though it can misrank them."]}, "run_times": {"this_property": ["The learned potential PET-OMat, relaxations of a supercell with a vacancy (107 atoms, 5 defect positions): 35 s on 16 vCPUs (Intel Xeon).", "Our DFT code, r²SCAN relaxation in a fixed cell, 2 runs (3×3×3 k-mesh): 85 s (107 atoms, 6 steps) and 2.8 min (108 atoms, 5 steps) on 16 vCPUs (AMD EPYC).", "Our DFT code, r²SCAN single point, 5 runs: from 56 s (36 atoms, 375 k-points) to 3.2 min (107 atoms, 5×5×5 k-mesh) on 16 vCPUs (AMD EPYC), summing to 11 min.", "Our DFT code, r²SCAN single point (36 atoms, 81 k-points): 75 s on 4 vCPUs (AMD EPYC).", "Together these used 4.3 vCPU-hours.", "Its runs, timed or not, include those on the perfect crystal, but not any shared ones behind its element's energy."]}}